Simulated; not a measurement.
{"molecule": "MnCl", "what": "The cross section and rate for the ionisation of manganese monochloride by electrons, with its polarisability, in the gas", "formula": "ClMn", "about": "Each species is calculated as one molecule in vacuum, in its lowest form found. Molecules are chosen to fill series, and some have never been made.", "series": ["The ions of MCl, in the gas", "The ions of MnX, in the gas", "The ions of MnOₙCl, in the gas", "The ions of MnClₙ, in the gas", "The ions of MnCl(CO)ₙ, in the gas"], "method": {"structure": "The lowest form found of the neutral, a septet, from starts that the learned potential OrbMol-v2 proposed. It was relaxed in ωB97X-D3(BJ), in PySCF.", "cross_section": "The binary-encounter-Bethe (BEB) model of Kim and Rudd (Phys. Rev. A 50, 3954), a formula with no fitted constant, on the binding and kinetic energies of Hartree–Fock orbitals from PySCF 2.15.1. Those are in def2-TZVP. The level with the largest share (98%) of the orbital that ωB97X-D3(BJ)'s ion lacks is moved to ωB97M-V's vertical ionisation energy, as is any that lies above that, and the others keep Hartree–Fock's energies, which are often too deep. The rates depend strongly on those levels, so they're rougher than the peak. It's the total over all the ions that a collision gives, but leaves out excitation followed by autoionisation. Orbitals of like energies are listed together. Atoms beyond Ne have that basis uncontracted, and SBKJC core potentials, after Huo and Kim (Chem. Phys. Lett. 319, 576). Ionisation from those cores is left out.", "on_G₀W₀'s_levels": "The same sum, on ωB97X-D3(BJ)'s orbitals in that basis, with their binding energies from PySCF's G₀W₀ (density-fitted, by analytic continuation), and with no level moved. Each estimates a band of the photoelectron spectrum, without spin–orbit coupling, though beyond about 20 eV a real band often breaks up into satellites. Levels that DFT puts deeper than 40 eV only keep DFT's energies, and are marked so. A level's make-up is Löwdin's, in the free atoms' orbitals. Each spin has levels of its own, which only roughly stand for the ion's multiplets.", "dipole_and_polarisability": "ωB97M-V without its VV10 term, in PySCF, with all electrons in x2c-TZVPPall and diffuse functions. The polarisability is the electronic part alone, from the dipole in small static fields."}, "checks_against_measurements": ["On 1 measured peak cross section of a transition metal's compound, BEB on Hartree–Fock's levels is off by 0.30 Å² (2.0%), but that is too few to judge. BEB on G₀W₀'s levels is off by 9.7%.", "The rates, and the cross sections away from the peak, aren't checked.", "On 23 measured first photoelectron bands of transition metals' compounds (mostly closed shells), G₀W₀ is off by a mean of 0.25 eV (2.6%) and at most 0.7 eV, which passes the limit of 5% that was set beforehand. Their deeper levels aren't checked.", "On 16 measured polarisabilities (of hydrides, halides, three metallocenes and OsO4), ωB97M-V is off by a mean of 0.31 Å³ (3.6%), which passes the limit of 6% that was set beforehand, as do its trends. It had no case like this one, so this counts as unchecked."], "vertical_ionisation_energy_eV": {"ωB97M-V": 7.9, "PBE0-D3(BJ)": 8.01, "r²SCAN-D4": 8.1, "B2GP-PLYP-D3(BJ)": 7.96, "CCSD(T)": 8.03}, "Hartree–Fock_orbitals_[binding_eV,kinetic_eV,electrons]": [[8.0, 14.5, 1, "moved to the ionisation energy"], [11.4, 26.5, 2], [11.5, 22.0, 2], [12.5, 32.9, 1], [12.6, 24.4, 1], [18.0, 169.4, 5], [27.8, 15.5, 2], [61.3, 92.2, 3], [75.9, 94.7, 3], [100.2, 50.3, 1], [112.6, 51.3, 1]], "BEB_cross_section_Å²": {"8 eV": 0.0177, "10 eV": 0.383, "12 eV": 0.832, "15 eV": 2.07, "20 eV": 3.75, "30 eV": 5.7, "50 eV": 7.0, "70 eV": 7.1, "100 eV": 6.76, "200 eV": 5.33, "500 eV": 3.2, "1000 eV": 1.97}, "its_peak": {"eV": 64, "Å²": 7.12}, "BEB_rate_coefficient_for_Maxwellian_electrons_m³_per_s": {"kT = 2 eV": {"value": 4.9e-16, "with_the_methods'_highest_and_lowest_ionisation_energies": [4.4e-16, 4.9e-16]}, "kT = 3 eV": {"value": 2.9e-15, "with_the_methods'_highest_and_lowest_ionisation_energies": [2.7e-15, 2.9e-15]}, "kT = 5 eV": {"value": 1.5e-14, "with_the_methods'_highest_and_lowest_ionisation_energies": [1.4e-14, 1.5e-14]}, "kT = 10 eV": {"value": 6.2e-14, "with_the_methods'_highest_and_lowest_ionisation_energies": [6.1e-14, 6.2e-14]}}, "on_G₀W₀'s_levels": {"G₀W₀_levels_[binding_eV,kinetic_eV,electrons,make-up]": [[8.0, 18.2, 1, "70% Mn 4s"], [11.0, 37.1, 2, "93% Cl 3p"], [11.1, 23.5, 2, "96% Cl 3p"], [11.9, 61.2, 1, "57% Cl 3p, 22% Mn 3d"], [12.1, 27.1, 1, "87% Cl 3p"], [14.3, 166.7, 4, "97% Mn 3d"], [14.5, 129.0, 1, "73% Mn 3d, 23% Cl 3p"], [23.6, 15.5, 2, "94% Cl 3s"], [56.4, 92.2, 3, "100% Mn 3p", "DFT's"], [63.1, 94.2, 3, "100% Mn 3p", "DFT's"], [89.4, 50.2, 1, "100% Mn 3s", "DFT's"], [95.6, 51.0, 1, "100% Mn 3s", "DFT's"]], "BEB_cross_section_Å²": {"10 eV": 0.311, "12 eV": 0.811, "15 eV": 2.05, "20 eV": 3.81, "30 eV": 5.9, "50 eV": 7.36, "70 eV": 7.56, "100 eV": 7.29, "200 eV": 5.86, "500 eV": 3.56, "1000 eV": 2.2}, "its_peak": {"eV": 68, "Å²": 7.56}, "BEB_rate_coefficient_for_Maxwellian_electrons_m³_per_s": {"kT = 2 eV": 4.5e-16, "kT = 3 eV": 2.8e-15, "kT = 5 eV": 1.5e-14, "kT = 10 eV": 6.4e-14}, "agreement": "Its first level, at 8.02 eV, is 2% above ωB97M-V's vertical ionisation energy. Its peak is 6% above that on Hartree–Fock's levels, and its rate at kT = 3 eV is 3% below theirs."}, "in_ωB97M-V": {"dipole_moment_D": 2.87, "mean_polarisability_Å³": 9.06}, "atoms_in_ωB97X-D3(BJ)_Å": "Mn 0.000 0.000 0.000; Cl -0.020 0.656 2.141", "run_times": ["ωB97X-D3(BJ) relaxations of a neutral species, with its vibrations, and its single points in four functionals and with spin–orbit coupling, and its ions at that structure, its Hartree–Fock orbitals and its dipole in small fields, in PySCF (2 atoms): 219 s on 4 vCPUs (AMD EPYC).", "ωB97X-D3(BJ) single points of a neutral and its cation, with the neutral's Hartree–Fock orbitals and G0W0 levels, in PySCF (2 atoms): 21 s on 4 vCPUs (AMD EPYC)."]}